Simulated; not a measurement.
{"material": "amorphous SiO₂/largely crystalline HfO₂ with an oxide layer of 75% Mo and 25% Pb", "family": "dipole layers between amorphous silica and largely crystalline hafnia", "design": {"dopant": "Mo", "codopant": "Pb", "share": 25}, "added_cations_1e14_per_cm2": {"Mo": 5.44, "Pb": 1.81}, "method": "Learned potentials made this structure. NEP89 quenched the two films, and PET-MAD relaxed them, and then, with every mass set to 25 u, melted the middle of the stack at 5000 K, held it at 3200 K for 4.5 ps, cooled it to 1400 K in 9 ps and then to 100 K, and relaxed it. r²SCAN at 500 eV (PAW, Γ point, dipole correction) then relaxed it for up to 12 steps, towards 0.12 eV/Å. Atoms tagged 0 stayed where the potentials put them, and those tagged 2 moved as one body. The undoped stacks' and crystalline oxides' values were calculated beforehand in the DFT code, with the same PAW files. A threshold shift is the vacuum step of a blank, which is the same stack with a layer of HfO₂, less this stack's.", "check_against_measurements": "This method missed its check: for six elements, differences between mean shifts were 0.32 V off, where 0.25 was allowed and predicting no change gives 0.44. That supports a large change's direction, and not its size. The other quantities are unchecked. No measured shift was compared for Mo. No measured shift was compared for Pb.", "limits": "There is no silicon channel, gate metal or fixed charge, and the layer was put at the interface by hand. The potentials have no explicit long-range electrostatics. PET-MAD's energies favour large dipoles more than r²SCAN's do, so it probably exaggerates differences between layers. The slab's free faces can set its gap. The melt's height is fixed by an assumed volume for each oxide, which the added thickness mostly repeats.", "note": "This is one small glass. Its step scatters from glass to glass by 0.6 to 1.2 V, depending on the layer, so only the mean of many is a prediction. A state's shares are as the DFT code divides it among the atoms, and another division would give other shares.", "zero_of_the_shifts": "The blank only adds HfO₂ to HfO₂, which should shift nothing, yet its vacuum step lies 0.26 ± 0.05 V from that of the stack with no layer, for an unknown cause. So the zero of these shifts is unsure by about that much, and those from the blank were mostly more negative than the measured ones.", "threshold_shift_of_all_cells_V": {"mean": -0.467, "standard_error": 0.072, "cells": 124, "mean_from_the_stack_with_no_layer": -0.209}, "r2SCAN": {"vacuum_step_hafnia_less_silica_eV": -1.082, "slab_gap_eV": 2.877, "highest_filled_state_shares": {"O": 0.95, "Si": 0.0, "Hf": 0.04, "Pb": 0.0, "Mo": 0.0}, "lowest_empty_state_shares": {"O": 0.38, "Si": 0.0, "Hf": 0.05, "Pb": 0.01, "Mo": 0.57}, "threshold_shift_V": -0.438, "largest_force_left_eV_per_angstrom": 0.115, "dopants": {"Mo": {"effective_coordination_number": 4.31, "oxygen_bond_angstrom": 1.81, "share_of_its_oxygens_on_Si": 0.0, "share_of_its_oxygens_on_Hf": 0.71}, "Pb": {"effective_coordination_number": 3.69, "oxygen_bond_angstrom": 2.393, "share_of_its_oxygens_on_Si": 0.12, "share_of_its_oxygens_on_Hf": 0.62}}, "Si_O_Si_bridges": 47, "oxygens_on_one_Si": 2, "O_O_bonds": 0}, "structure_from_the_learned_potentials": {"cell_angstrom": [10.5, 10.5, 31.0], "elements": "O Si O Si O O O Si O O Si Si O O Si Si O Si O Si O O O O O O Si O O Si Si O Si O O O O O O O O O Si O Si Si Si Si O O O O O O O O Si Si O O O O Si Si O O Si O O O O Si O O Hf O Hf O O O O O O O Hf Hf O Hf O O O O O O O O O O O Hf O Hf O O O Hf Hf O Hf O Hf O O O O Hf O O O O O Hf Hf Hf O Hf O Hf O O O O O Hf Hf O Hf Hf Hf O Hf O Hf O Pb Mo O O O O O Mo O O Mo O O O O Mo O O O O O O Mo O O Mo O Pb", "tags": "1001101011100111000101100011100111001000000110010111100010001011001111101211211111111112221221112222222121112221222121212221111122212112222111221111111111111111111111111111", "positions_angstrom": [[5.894, 0.98, 12.391], [8.084, 5.656, 6.805], [2.458, 1.23, 8.002], [0.869, 1.648, 12.007], [4.055, 6.086, 10.12], [4.621, 7.228, 5.71], [2.58, 3.156, 10.025], [8.967, 0.831, 7.39], [3.97, 7.321, 12.412], [5.741, 8.037, 10.533], [3.093, 3.422, 11.549], [7.81, 8.662, 7.007], [7.625, 8.585, 8.64], [8.481, 6.653, 10.951], [3.112, 6.36, 11.413], [6.565, 9.149, 9.717], [8.011, 5.58, 8.434], [2.859, 3.557, 5.972], [8.404, 7.239, 6.478], [7.981, 6.172, 12.449], [5.014, 1.647, 7.448], [8.352, 7.026, 13.726], [10.096, 2.629, 11.984], [6.356, 9.006, 6.375], [0.539, 3.223, 8.17], [4.599, 8.04, 8.174], [5.959, 2.323, 11.471], [9.265, 4.287, 10.227], [6.35, 6.254, 12.379], [5.016, 5.669, 6.124], [3.93, 6.607, 8.6], [7.354, 9.999, 10.847], [1.23, 7.388, 9.42], [2.728, 4.93, 12.036], [9.648, 1.973, 6.441], [4.716, 5.544, 7.702], [1.064, 0.916, 10.554], [10.43, 6.488, 9.158], [6.643, 5.344, 6.04], [5.637, 10.237, 8.963], [2.336, 6.854, 8.358], [2.965, 3.714, 7.584], [6.07, 1.26, 8.595], [7.454, 2.866, 11.658], [5.542, 7.627, 12.093], [10.417, 3.417, 6.651], [4.815, 8.59, 6.644], [9.835, 9.923, 12.861], [9.85, 0.458, 8.684], [9.933, 9.585, 11.248], [8.296, 10.408, 13.199], [2.226, 2.388, 12.444], [1.776, 7.142, 10.944], [3.967, 4.629, 5.377], [7.546, 1.38, 7.948], [0.984, 8.976, 9.249], [6.903, 10.213, 12.391], [3.644, 0.997, 6.859], [3.87, 9.921, 6.429], [9.304, 4.615, 6.42], [4.674, 3.227, 11.838], [1.226, 3.705, 5.669], [9.045, 5.795, 9.672], [8.882, 3.597, 11.638], [8.76, 9.914, 6.602], [3.258, 1.998, 5.613], [0.158, 10.22, 9.899], [6.091, 8.907, 12.936], [5.832, 2.163, 9.876], [8.681, 4.751, 12.741], [1.244, 5.183, 21.065], [2.073, 2.758, 8.536], [8.383, 3.207, 18.139], [3.245, 9.082, 23.801], [8.702, 7.957, 15.369], [10.19, 8.237, 20.389], [1.493, 7.968, 24.086], [6.84, 9.865, 20.306], [1.294, 10.334, 21.333], [6.741, 2.368, 20.133], [3.31, 9.894, 19.912], [8.611, 10.46, 21.847], [4.995, 2.444, 21.896], [6.35, 7.322, 19.754], [3.099, 0.877, 21.458], [10.159, 6.409, 21.434], [10.154, 8.844, 14.014], [10.244, 0.055, 25.189], [8.492, 4.153, 25.615], [4.991, 4.152, 25.623], [3.09, 1.92, 19.779], [8.495, 1.347, 25.564], [1.496, 9.407, 25.613], [8.569, 5.162, 21.74], [1.56, 7.569, 21.93], [1.061, 7.079, 18.639], [10.243, 9.083, 23.8], [8.492, 9.405, 25.615], [4.993, 6.595, 25.566], [3.245, 5.302, 25.191], [10.24, 1.305, 23.604], [3.245, 0.052, 25.192], [1.49, 6.597, 25.558], [8.231, 8.703, 18.623], [1.489, 1.348, 25.562], [10.283, 1.266, 21.492], [6.79, 6.374, 21.477], [0.15, 4.983, 16.98], [6.744, 0.053, 25.191], [3.246, 3.833, 23.8], [8.492, 2.717, 24.089], [4.93, 10.426, 21.725], [6.739, 3.834, 23.802], [3.245, 1.306, 23.609], [4.994, 9.404, 25.618], [8.469, 3.712, 20.236], [6.738, 6.556, 23.609], [1.557, 2.361, 21.938], [6.741, 9.084, 23.799], [5.13, 5.187, 21.765], [10.243, 6.555, 23.605], [8.492, 7.968, 24.089], [6.742, 5.302, 25.193], [1.738, 8.598, 20.048], [9.613, 0.293, 19.623], [1.758, 3.452, 19.789], [5.086, 7.68, 22.02], [5.006, 8.819, 20.318], [1.496, 4.155, 25.615], [3.245, 6.556, 23.608], [4.997, 1.346, 25.568], [4.088, 3.818, 16.006], [8.495, 6.594, 25.559], [6.489, 7.685, 17.677], [3.162, 6.065, 21.563], [10.244, 3.831, 23.8], [4.993, 7.966, 24.09], [1.495, 2.717, 24.088], [10.244, 5.303, 25.188], [1.134, 2.068, 17.966], [6.712, 0.965, 21.594], [9.292, 0.656, 16.792], [4.992, 2.716, 24.092], [6.742, 1.308, 23.608], [4.174, 0.641, 17.802], [0.582, 0.552, 17.335], [6.414, 1.221, 17.424], [3.4, 4.224, 20.702], [8.354, 6.64, 16.999], [4.866, 3.65, 18.71], [2.47, 4.568, 18.259], [7.908, 1.983, 16.944], [1.146, 9.724, 18.354], [8.495, 2.469, 21.937], [3.664, 5.141, 16.975], [8.34, 7.774, 21.836], [10.31, 2.85, 20.13], [5.16, 6.2, 17.298], [1.523, 0.239, 15.917], [10.136, 6.346, 17.797], [6.736, 4.832, 20.02], [9.464, 5.646, 19.444], [0.487, 0.542, 13.115], [3.384, 7.341, 20.054], [10.483, 7.794, 16.389], [2.698, 6.201, 15.968], [5.254, 3.725, 20.381], [7.042, 8.685, 16.018], [7.707, 2.71, 15.438], [8.703, 9.352, 20.197], [5.172, 9.106, 18.212], [1.728, 8.28, 15.072]]}, "structure_after_r2SCAN": {"cell_angstrom": [10.5, 10.5, 31.0], "elements": "O Si O Si O O O Si O O Si Si O O Si Si O Si O Si O O O O O O Si O O Si Si O Si O O O O O O O O O Si O Si Si Si Si O O O O O O O O Si Si O O O O Si Si O O Si O O O O Si O O Hf O Hf O O O O O O O Hf Hf O Hf O O O O O O O O O O O Hf O Hf O O O Hf Hf O Hf O Hf O O O O Hf O O O O O Hf Hf Hf O Hf O Hf O O O O O Hf Hf O Hf Hf Hf O Hf O Hf O Pb Mo O O O O O Mo O O Mo O O O O Mo O O O O O O Mo O O Mo O Pb", "tags": "1001101011100111000101100011100111001000000110010111100010001011001111101211211111111112221221112222222121112221222121212221111122212112222111221111111111111111111111111111", "positions_angstrom": [[6.016, 1.018, 12.444], [8.084, 5.656, 6.805], [2.458, 1.23, 8.002], [0.862, 1.689, 11.983], [4.069, 6.087, 10.116], [4.621, 7.228, 5.71], [2.593, 3.165, 10.017], [8.967, 0.831, 7.39], [3.994, 7.323, 12.405], [5.756, 8.041, 10.542], [3.107, 3.429, 11.542], [7.81, 8.662, 7.007], [7.625, 8.585, 8.64], [8.492, 6.702, 10.953], [3.129, 6.368, 11.408], [6.573, 9.156, 9.723], [8.011, 5.58, 8.434], [2.859, 3.557, 5.972], [8.404, 7.239, 6.478], [8.043, 6.26, 12.488], [5.014, 1.647, 7.448], [8.411, 7.169, 13.73], [10.082, 2.655, 11.978], [6.356, 9.006, 6.375], [0.539, 3.223, 8.17], [4.599, 8.04, 8.174], [6.0, 2.343, 11.492], [9.271, 4.327, 10.242], [6.407, 6.296, 12.422], [5.016, 5.669, 6.124], [3.93, 6.607, 8.6], [7.368, 10.0, 10.852], [1.231, 7.389, 9.42], [2.75, 4.935, 12.027], [9.648, 1.973, 6.441], [4.716, 5.544, 7.702], [1.067, 0.954, 10.528], [10.43, 6.488, 9.158], [6.643, 5.344, 6.04], [5.637, 10.237, 8.963], [2.336, 6.854, 8.358], [2.965, 3.714, 7.584], [6.07, 1.26, 8.595], [7.444, 2.993, 11.689], [5.568, 7.639, 12.106], [10.417, 3.417, 6.651], [4.815, 8.59, 6.644], [9.926, 9.895, 12.791], [9.85, 0.458, 8.684], [9.951, 9.597, 11.189], [8.388, 10.312, 13.192], [2.221, 2.412, 12.433], [1.793, 7.149, 10.937], [3.967, 4.629, 5.377], [7.546, 1.38, 7.948], [0.984, 8.976, 9.249], [6.967, 10.203, 12.411], [3.644, 0.997, 6.859], [3.87, 9.921, 6.429], [9.304, 4.615, 6.42], [4.676, 3.198, 11.842], [1.226, 3.705, 5.669], [9.036, 5.826, 9.681], [8.895, 3.671, 11.668], [8.76, 9.914, 6.602], [3.258, 1.998, 5.613], [0.184, 10.24, 9.872], [6.074, 8.944, 12.943], [5.877, 2.139, 9.901], [8.758, 4.841, 12.764], [1.99, 5.851, 21.037], [2.073, 2.758, 8.536], [9.038, 3.938, 18.148], [3.995, 9.735, 23.782], [9.124, 8.07, 15.315], [10.958, 8.894, 20.411], [2.243, 8.62, 24.067], [7.592, 10.528, 20.278], [2.049, 11.004, 21.317], [7.483, 3.03, 20.142], [4.049, 10.578, 19.903], [9.364, 11.107, 21.83], [5.698, 3.091, 21.858], [7.054, 7.966, 19.772], [3.856, 1.567, 21.438], [10.918, 7.059, 21.425], [10.455, 8.779, 13.82], [10.994, 0.707, 25.17], [9.242, 4.805, 25.596], [5.741, 4.804, 25.604], [3.81, 2.594, 19.736], [9.245, 1.999, 25.545], [2.246, 10.059, 25.594], [9.316, 5.825, 21.763], [2.326, 8.228, 21.912], [1.727, 7.742, 18.59], [10.993, 9.735, 23.781], [9.242, 10.057, 25.596], [5.743, 7.248, 25.546], [3.995, 5.955, 25.172], [10.99, 1.958, 23.586], [3.995, 0.704, 25.173], [2.24, 7.249, 25.539], [8.985, 9.26, 18.646], [2.239, 2.0, 25.543], [11.035, 1.918, 21.464], [7.533, 7.008, 21.478], [0.834, 5.603, 17.01], [7.494, 0.705, 25.172], [3.996, 4.485, 23.781], [9.242, 3.369, 24.07], [5.68, 11.088, 21.718], [7.489, 4.486, 23.783], [3.995, 1.958, 23.59], [5.744, 10.056, 25.6], [9.207, 4.377, 20.238], [7.488, 7.209, 23.59], [2.303, 3.031, 21.91], [7.491, 9.736, 23.78], [5.874, 5.828, 21.77], [10.993, 7.207, 23.586], [9.242, 8.62, 24.07], [7.492, 5.954, 25.174], [2.472, 9.28, 20.012], [10.387, 0.903, 19.608], [2.495, 4.131, 19.768], [5.789, 8.322, 22.001], [5.742, 9.501, 20.32], [2.246, 4.807, 25.596], [3.995, 7.208, 23.589], [5.747, 1.999, 25.548], [4.65, 4.661, 15.866], [9.245, 7.246, 25.54], [7.161, 8.295, 17.729], [3.931, 6.759, 21.537], [10.994, 4.483, 23.781], [5.743, 8.618, 24.071], [2.245, 3.369, 24.069], [10.994, 5.955, 25.169], [1.821, 2.681, 17.891], [7.471, 1.618, 21.576], [9.833, 1.352, 16.943], [5.742, 3.368, 24.073], [7.492, 1.96, 23.588], [4.784, 1.242, 17.767], [1.155, 1.18, 17.35], [6.976, 1.965, 17.454], [4.144, 4.915, 20.666], [8.907, 7.049, 17.095], [5.627, 4.303, 18.703], [3.173, 5.25, 18.221], [8.497, 2.697, 16.999], [1.913, 10.366, 18.288], [9.252, 3.116, 21.923], [4.243, 5.933, 16.9], [9.07, 8.447, 21.797], [11.047, 3.5, 20.088], [5.762, 6.892, 17.303], [1.867, 0.849, 15.811], [10.801, 6.977, 17.803], [7.482, 5.49, 20.02], [10.178, 6.3, 19.48], [0.508, 0.571, 13.081], [4.109, 8.022, 20.008], [10.937, 8.333, 16.336], [3.26, 7.054, 15.968], [5.983, 4.388, 20.366], [7.706, 9.135, 15.978], [8.34, 3.386, 15.471], [9.443, 9.97, 20.207], [5.904, 9.774, 18.218], [2.11, 8.92, 14.963]]}, "run_times": ["melt and quench of 2 cells with the learned potential PET-MAD, 64 runs (172 atoms): 2,298 to 9,386 s each on 4 vCPUs (AMD EPYC, Intel Xeon).", "r²SCAN relaxation, 128 runs (172 atoms): 112 to 1,208 s each on 16 vCPUs (AMD EPYC, Intel Xeon).", "HSE06 single point, 4 runs (172 atoms): 526 to 946 s each on 16 vCPUs (AMD EPYC, Intel Xeon)."]}